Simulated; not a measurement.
{"molecule": "MoFCl5", "what": "The cross section and rate for the ionisation of pentachlorofluoromolybdenum by electrons, with its polarisability, in the gas", "formula": "Cl5FMo", "about": "Each species is calculated as one molecule in vacuum, in its lowest form found. Molecules are chosen to fill series, and some have never been made.", "series": ["The ions of MoCl5X, in the gas", "The ions of MoF₆₋ₙClₙ, in the gas", "The ions of MoFClₙ, in the gas"], "method": {"structure": "The lowest form found of the neutral, a singlet, from starts that the learned potential OrbMol-v2 proposed. It was relaxed in ωB97X-D3(BJ), in PySCF.", "cross_section": "The binary-encounter-Bethe (BEB) model of Kim and Rudd (Phys. Rev. A 50, 3954), a formula with no fitted constant, on the binding and kinetic energies of Hartree–Fock orbitals from PySCF 2.15.1. Those are in def2-TZVP. The level with the largest share (66%) of the orbital that ωB97X-D3(BJ)'s ion lacks is moved to ωB97M-V's vertical ionisation energy, as is any that lies above that, and the others keep Hartree–Fock's energies, which are often too deep. The rates depend strongly on those levels, so they're rougher than the peak. It's the total over all the ions that a collision gives, but leaves out excitation followed by autoionisation. Orbitals of like energies are listed together. Atoms beyond Ne have that basis uncontracted, and SBKJC core potentials, after Huo and Kim (Chem. Phys. Lett. 319, 576). Ionisation from those cores is left out.", "on_G₀W₀'s_levels": "The same sum, on ωB97X-D3(BJ)'s orbitals in that basis, with their binding energies from PySCF's G₀W₀ (density-fitted, by analytic continuation), and with no level moved. Each estimates a band of the photoelectron spectrum, without spin–orbit coupling, though beyond about 20 eV a real band often breaks up into satellites. Levels that DFT puts deeper than 40 eV only keep DFT's energies, and are marked so. A level's make-up is Löwdin's, in the free atoms' orbitals.", "dipole_and_polarisability": "ωB97M-V without its VV10 term, in PySCF, with all electrons in x2c-TZVPPall and diffuse functions. The polarisability is the electronic part alone, from the dipole in small static fields."}, "checks_against_measurements": ["On 1 measured peak cross section of a transition metal's compound, BEB on Hartree–Fock's levels is off by 0.30 Å² (2.0%), but that is too few to judge. BEB on G₀W₀'s levels is off by 9.7%.", "The rates, and the cross sections away from the peak, aren't checked.", "On 23 measured first photoelectron bands of transition metals' compounds (mostly closed shells), G₀W₀ is off by a mean of 0.25 eV (2.6%) and at most 0.7 eV, which passes the limit of 5% that was set beforehand. Their deeper levels aren't checked.", "On 16 measured polarisabilities (of hydrides, halides, three metallocenes and OsO4), ωB97M-V is off by a mean of 0.31 Å³ (3.6%), which passes the limit of 6% that was set beforehand, as do its trends. It had no case like this one, so this counts as unchecked."], "doubts": ["Some of these results are doubtful; see the notes after them."], "vertical_ionisation_energy_eV": {"ωB97M-V": 11.27, "PBE0-D3(BJ)": 10.88, "r²SCAN-D4": 10.62, "B2GP-PLYP-D3(BJ)": 11.21, "CCSD(T)": 11.09}, "Hartree–Fock_orbitals_[binding_eV,kinetic_eV,electrons]": [[12.3, 26.5, 2, "moved to the ionisation energy"], [12.7, 26.5, 4], [13.1, 25.5, 6], [13.6, 26.8, 2], [14.3, 30.9, 4], [15.5, 27.2, 4], [15.7, 33.3, 2], [16.4, 24.0, 2], [17.0, 27.2, 2], [17.7, 33.6, 2], [19.2, 71.6, 4], [20.3, 73.5, 2], [30.3, 16.5, 8], [31.2, 14.4, 2], [43.3, 106.4, 2], [58.5, 51.4, 6], [90.5, 33.7, 2], [716.4, 1013.4, 2]], "BEB_cross_section_Å²": {"12 eV": 0.0793, "15 eV": 1.43, "20 eV": 5.58, "30 eV": 11.8, "50 eV": 17.3, "70 eV": 18.6, "100 eV": 18.4, "200 eV": 14.8, "500 eV": 8.75, "1000 eV": 5.33}, "its_peak": {"eV": 78, "Å²": 18.7}, "BEB_rate_coefficient_for_Maxwellian_electrons_m³_per_s": {"kT = 2 eV": {"value": 2e-16, "with_the_methods'_highest_and_lowest_ionisation_energies": [2e-16, 2.3e-16]}, "kT = 3 eV": {"value": 2.3e-15, "with_the_methods'_highest_and_lowest_ionisation_energies": [2.3e-15, 2.4e-15]}, "kT = 5 eV": {"value": 1.9e-14, "with_the_methods'_highest_and_lowest_ionisation_energies": [1.9e-14, 2e-14]}, "kT = 10 eV": {"value": 1.1e-13, "with_the_methods'_highest_and_lowest_ionisation_energies": [1.1e-13, 1.2e-13]}}, "on_G₀W₀'s_levels": {"G₀W₀_levels_[binding_eV,kinetic_eV,electrons,make-up]": [[11.2, 26.9, 2, "100% Cl 3p"], [11.5, 27.3, 4, "98% Cl 3p"], [11.9, 25.8, 6, "99% Cl 3p"], [12.3, 28.5, 2, "93% Cl 3p"], [12.8, 37.1, 4, "80% Cl 3p"], [13.8, 32.3, 4, "77% Cl 3p"], [13.9, 36.8, 2, "77% Cl 3p"], [14.6, 26.3, 2, "61% Cl 3p, 38% Mo 4d"], [15.0, 27.4, 2, "78% Cl 3p"], [15.4, 34.0, 2, "54% Cl 3p, 36% Mo 4d"], [16.1, 62.1, 4, "60% F 2p, 26% Mo 4d"], [17.1, 70.9, 2, "60% F 2p, 21% Mo 4d"], [25.3, 16.6, 8, "92% Cl 3s"], [25.9, 14.5, 2, "79% Cl 3s"], [36.1, 107.8, 2, "90% F 2s"], [51.4, 50.9, 6, "97% Mo 4p", "DFT's"], [78.7, 33.6, 2, "97% Mo 4s", "DFT's"], [674.7, 1012.8, 2, "100% F 1s", "DFT's"]], "BEB_cross_section_Å²": {"12 eV": 0.23, "15 eV": 2.84, "20 eV": 8.29, "30 eV": 15.5, "50 eV": 21.4, "70 eV": 22.6, "100 eV": 22.0, "200 eV": 17.4, "500 eV": 10.2, "1000 eV": 6.14}, "its_peak": {"eV": 73, "Å²": 22.6}, "BEB_rate_coefficient_for_Maxwellian_electrons_m³_per_s": {"kT = 2 eV": 3.8e-16, "kT = 3 eV": 3.8e-15, "kT = 5 eV": 2.8e-14, "kT = 10 eV": 1.5e-13}, "agreement": "Its first level, at 11.16 eV, is 1% below ωB97M-V's vertical ionisation energy. Its peak is 21% above that on Hartree–Fock's levels, and its rate at kT = 3 eV is 68% above theirs."}, "in_ωB97M-V": {"dipole_moment_D": 0.87, "mean_polarisability_Å³": 19.9}, "atoms_in_ωB97X-D3(BJ)_Å": "Mo 0.000 0.000 0.000; F -0.530 -0.133 1.757; Cl 0.635 0.167 -2.147; Cl 0.361 -2.233 -0.005; Cl 2.119 0.333 0.716; Cl -2.151 -0.342 -0.608; Cl -0.387 2.225 0.111", "notes_on_the_results": {"doubts": ["In the reference determinant of B2GP-PLYP-D3(BJ), MoFCl5⁺ at the neutral's structure is a mixture of spins (⟨S²⟩ is 0.98, against 0.75 for a pure doublet), which makes B2GP-PLYP-D3(BJ) less sure."]}, "run_times": ["ωB97X-D3(BJ) relaxations of a neutral species, with its vibrations, and its single points in four functionals and with spin–orbit coupling, and its ions at that structure, its Hartree–Fock orbitals and its dipole in small fields, in PySCF (7 atoms): 1,125 s on 8 vCPUs (Intel Xeon).", "ωB97X-D3(BJ) single points of a neutral and its cation, with the neutral's Hartree–Fock orbitals and G0W0 levels, in PySCF (7 atoms): 159 s on 8 vCPUs (Intel Xeon)."]}